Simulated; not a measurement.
{"material": "amorphous Ge₀.₆Al₀.₄O₁.₁N₀.₄₇ on Si", "family": "amorphous insulators on silicon, germanium and other cubic channels", "design": {"channel": "Si", "host": "Ge", "guest": "Al", "share": 0.4, "nitrogen": 0.3}, "what": "one cell of amorphous Ge₀.₆Al₀.₄O₁.₁N₀.₄₇", "formula": "Al19Ge29N23O52", "method": "Quenched from the melt with the learned potential PET-MAD, which also gave the vibrations, and relaxed with its cell in r²SCAN (our DFT code). The gap with vibrations is from one snapshot, so its difference from the gap at rest is noisy. A gap is at Γ. It passes over one filled level for every 20 anions, and up to as many empty ones that are spread over fewer than ten atoms. The optical permittivity is from r²SCAN in VASP.", "check_against_measurements": {"summary": "This method failed its check, against internal photoemission from one group on 12 channels and photoemission from seven groups on silicon. Between channels, a change in the insulator's conduction edge over the channel's valence edge was 0.68 eV off (root mean square), where 0.5 was allowed and predicting no change gives 0.70. A change of insulator was 0.69 eV off for electrons, against 0.64, and 0.87 for holes, against 0.92. Without silica, both were about twice as far off as predicting no change. Against internal photoemission, the conduction edges of insulators other than silica lay 0.5 eV too low on silicon, on average, and 0.5 eV too high on germanium. Barriers for holes were 0.7 eV too high on average, and Al₂O₃'s and HfO₂'s on silicon 0.9 to 2.3 eV too high. Nine of the alloy channels weren't compared, SiGe among them. The channel's gap, which the barrier for electrons subtracts, is unchecked, as are the density, the permittivity and the bonds.", "properties": {}}, "caveats": ["By our own rule, a cell is partly crystallised if its cations' strongest Bragg peak is over half a perfect crystal's. Glassy ones have 0.15 to 0.4 of it, and some lie between.", "The hybrid's gaps of these glasses can miss those of real films by about 2 eV either way. Silica's is 9.9 eV against a measured 8.9 (Afanas'ev and Stesmans, 2000)."], "quench_ps": 14.7, "partly_crystallised": false, "density_g_cm3": 3.551, "optical_permittivity_zz": 3.06, "gap_ev": {"r2scan": 2.902, "hse06": 3.95, "dielectric_dependent_pbe0": 5.42, "dielectric_dependent_pbe0_with_vibrations": 5.263}, "cations": {"Al": {"anions_around": 4.158, "median_bond_angstrom": 1.81}, "Ge": {"anions_around": 4.0, "median_bond_angstrom": 1.813}}, "largest_force_left_ev_angstrom": 0.049, "structure_from_learned_potential": {"lattice_angstrom": [[12.176, 0.0, 0.0], [0.0, 12.176, 0.0], [0.0, 0.0, 12.176]], "sites_fractional": [["O", 0.467, 0.5045, 0.5513], ["O", 0.8392, 0.3981, 0.0984], ["N", 0.2177, 0.1188, 0.1823], ["O", 0.3818, 0.9087, 0.0153], ["Al", 0.9502, 0.1856, 0.873], ["N", 0.5964, 0.9928, 0.0015], ["Ge", 0.0822, 0.1553, 0.233], ["O", 0.1671, 0.5698, 0.5448], ["Al", 0.4663, 0.9918, 0.0908], ["O", 0.0996, 0.4615, 0.3507], ["O", 0.5448, 0.5035, 0.3342], ["O", 0.4307, 0.1294, 0.0955], ["Ge", 0.6823, 0.8793, 0.0288], ["N", 0.0382, 0.8255, 0.9575], ["Al", 0.584, 0.2989, 0.7993], ["N", 0.8793, 0.8681, 0.7141], ["Al", 0.7169, 0.3892, 0.0105], ["Al", 0.5221, 0.4242, 0.4518], ["Al", 0.2499, 0.8684, 0.0272], ["Al", 0.0676, 0.6688, 0.4948], ["Ge", 0.3189, 0.4551, 0.2212], ["O", 0.0781, 0.1427, 0.3765], ["Ge", 0.4412, 0.8524, 0.3542], ["Ge", 0.7695, 0.4166, 0.4717], ["O", 0.2733, 0.5101, 0.9332], ["Al", 0.3424, 0.2688, 0.388], ["Ge", 0.4747, 0.9373, 0.6432], ["O", 0.3367, 0.1213, 0.3764], ["Al", 0.4441, 0.456, 0.6817], ["O", 0.0892, 0.2067, 0.8847], ["N", 0.3577, 0.3135, 0.2406], ["Ge", 0.6968, 0.642, 0.03], ["O", 0.7258, 0.0528, 0.8014], ["N", 0.2334, 0.0506, 0.5593], ["O", 0.2034, 0.4554, 0.1379], ["O", 0.9048, 0.6416, 0.6687], ["Ge", 0.6904, 0.5351, 0.8021], ["Al", 0.2093, 0.47, 0.4413], ["O", 0.3443, 0.9034, 0.6989], ["N", 0.6861, 0.6836, 0.76], ["O", 0.4276, 0.5436, 0.1661], ["O", 0.467, 0.285, 0.4594], ["Ge", 0.8956, 0.1844, 0.1236], ["Ge", 0.8014, 0.7424, 0.6761], ["N", 0.7966, 0.8614, 0.9321], ["O", 0.641, 0.3882, 0.1448], ["O", 0.0628, 0.4817, 0.7321], ["N", 0.8158, 0.4575, 0.7685], ["O", 0.6092, 0.7523, 0.9715], ["N", 0.5282, 0.7327, 0.3328], ["N", 0.3161, 0.5308, 0.3501], ["Al", 0.4119, 0.1718, 0.7362], ["Ge", 0.5654, 0.7567, 0.821], ["O", 0.7846, 0.2065, 0.2077], ["O", 0.1038, 0.6989, 0.3463], ["O", 0.1857, 0.9413, 0.358], ["O", 0.1805, 0.0024, 0.9629], ["O", 0.1892, 0.6663, 0.7778], ["N", 0.9436, 0.037, 0.8777], ["Ge", 0.216, 0.1558, 0.9113], ["N", 0.9726, 0.6357, 0.8903], ["Ge", 0.1094, 0.7055, 0.8945], ["Ge", 0.0139, 0.5673, 0.3139], ["Ge", 0.2009, 0.4082, 0.9991], ["O", 0.6757, 0.2656, 0.6849], ["Ge", 0.9414, 0.5432, 0.7707], ["O", 0.7748, 0.7085, 0.3204], ["Al", 0.1935, 0.7992, 0.299], ["O", 0.9804, 0.5474, 0.1799], ["O", 0.5235, 0.1466, 0.8288], ["N", 0.4488, 0.9223, 0.4877], ["O", 0.8596, 0.3499, 0.5592], ["N", 0.47, 0.095, 0.6128], ["N", 0.562, 0.899, 0.7637], ["O", 0.8734, 0.2179, 0.9901], ["Ge", 0.3734, 0.055, 0.4988], ["O", 0.3232, 0.7582, 0.348], ["Al", 0.5533, 0.2545, 0.5812], ["Ge", 0.9019, 0.7566, 0.9588], ["Ge", 0.8328, 0.9609, 0.8246], ["Ge", 0.1224, 0.0357, 0.4627], ["O", 0.6379, 0.6201, 0.1603], ["N", 0.2707, 0.2689, 0.9993], ["O", 0.3211, 0.5207, 0.7261], ["Al", 0.9852, 0.4211, 0.1104], ["Ge", 0.4277, 0.623, 0.329], ["O", 0.5722, 0.4619, 0.7652], ["Al", 0.7638, 0.3474, 0.2163], ["O", 0.0583, 0.4157, 0.9876], ["N", 0.9435, 0.602, 0.4405], ["Al", 0.1823, 0.5471, 0.6882], ["O", 0.0703, 0.7832, 0.5737], ["O", 0.0054, 0.9904, 0.5314], ["O", 0.7264, 0.5502, 0.5027], ["Al", 0.6566, 0.7363, 0.2532], ["Ge", 0.0622, 0.9565, 0.8868], ["O", 0.6423, 0.3493, 0.4935], ["Al", 0.3191, 0.617, 0.849], ["O", 0.9007, 0.2337, 0.7511], ["N", 0.4615, 0.3055, 0.6989], ["Ge", 0.0112, 0.8927, 0.641], ["O", 0.2108, 0.8702, 0.1708], ["O", 0.2497, 0.3385, 0.4678], ["Ge", 0.3273, 0.2178, 0.1307], ["O", 0.825, 0.6971, 0.0676], ["Ge", 0.8125, 0.3238, 0.6941], ["O", 0.9801, 0.074, 0.1668], ["O", 0.6673, 0.85, 0.1664], ["O", 0.4474, 0.6798, 0.8288], ["Ge", 0.5953, 0.0249, 0.8566], ["N", 0.1121, 0.9348, 0.7455], ["N", 0.6898, 0.5254, 0.9509], ["Ge", 0.2373, 0.002, 0.7032], ["Al", 0.5632, 0.4974, 0.1917], ["O", 0.2371, 0.7336, 0.9632], ["O", 0.8015, 0.4111, 0.3344], ["O", 0.7723, 0.7663, 0.538], ["Ge", 0.8073, 0.6581, 0.4473], ["O", 0.0121, 0.2783, 0.1777], ["N", 0.2852, 0.116, 0.788], ["N", 0.4207, 0.9524, 0.2435], ["O", 0.6601, 0.305, 0.9164], ["Ge", 0.2798, 0.0003, 0.248]]}, "structure_after_r2scan": {"lattice_angstrom": [[12.178, -0.007, 0.174], [-0.007, 12.064, 0.186], [0.174, 0.186, 12.014]], "sites_fractional": [["O", 0.4725, 0.514, 0.5202], ["O", 0.8421, 0.3923, 0.0895], ["N", 0.2198, 0.1148, 0.1765], ["O", 0.3808, 0.9184, 0.023], ["Al", 0.9482, 0.1813, 0.8851], ["N", 0.5971, 0.9977, 0.0047], ["Ge", 0.0875, 0.1572, 0.2349], ["O", 0.1599, 0.5731, 0.54], ["Al", 0.4683, 0.9951, 0.0999], ["O", 0.0959, 0.4561, 0.3506], ["O", 0.5387, 0.4928, 0.3212], ["O", 0.4402, 0.136, 0.105], ["Ge", 0.6794, 0.8806, 0.0318], ["N", 0.0364, 0.8192, 0.9658], ["Al", 0.5823, 0.3038, 0.7943], ["N", 0.879, 0.8705, 0.7103], ["Al", 0.7172, 0.3867, 0.0073], ["Al", 0.5414, 0.4101, 0.4406], ["Al", 0.2528, 0.8649, 0.0288], ["Al", 0.0506, 0.6655, 0.4979], ["Ge", 0.319, 0.4629, 0.2108], ["O", 0.0903, 0.1605, 0.3809], ["Ge", 0.4298, 0.845, 0.3687], ["Ge", 0.7819, 0.4143, 0.47], ["O", 0.2758, 0.5071, 0.9141], ["Al", 0.3418, 0.2746, 0.3932], ["Ge", 0.4813, 0.9428, 0.6462], ["O", 0.3397, 0.1285, 0.379], ["Al", 0.4483, 0.4642, 0.6669], ["O", 0.0835, 0.2, 0.9168], ["N", 0.3443, 0.3175, 0.2445], ["Ge", 0.6891, 0.6424, 0.0283], ["O", 0.7294, 0.0595, 0.8023], ["N", 0.2405, 0.046, 0.5604], ["O", 0.2004, 0.464, 0.1319], ["O", 0.9141, 0.6449, 0.6617], ["Ge", 0.6899, 0.5382, 0.7988], ["Al", 0.2055, 0.4742, 0.4361], ["O", 0.3527, 0.9082, 0.7115], ["N", 0.6911, 0.6885, 0.7594], ["O", 0.4268, 0.5081, 0.1205], ["O", 0.4727, 0.2832, 0.4569], ["Ge", 0.8948, 0.1764, 0.1386], ["Ge", 0.8073, 0.745, 0.6715], ["N", 0.7972, 0.8619, 0.9367], ["O", 0.6445, 0.3832, 0.1448], ["O", 0.066, 0.4804, 0.7312], ["N", 0.8159, 0.4617, 0.7654], ["O", 0.605, 0.7559, 0.9704], ["N", 0.5161, 0.7224, 0.3514], ["N", 0.311, 0.5435, 0.3381], ["Al", 0.4083, 0.1784, 0.7351], ["Ge", 0.5699, 0.7621, 0.8196], ["O", 0.787, 0.2063, 0.2274], ["O", 0.0921, 0.694, 0.3452], ["O", 0.1706, 0.9492, 0.3549], ["O", 0.181, 0.9941, 0.9637], ["O", 0.189, 0.6685, 0.7713], ["N", 0.9489, 0.0343, 0.8651], ["Ge", 0.215, 0.1548, 0.92], ["N", 0.9716, 0.6371, 0.8858], ["Ge", 0.1097, 0.7063, 0.892], ["Ge", 0.0102, 0.5629, 0.3115], ["Ge", 0.2044, 0.4103, 0.9953], ["O", 0.6792, 0.2652, 0.6846], ["Ge", 0.9444, 0.543, 0.7694], ["O", 0.7617, 0.7003, 0.3154], ["Al", 0.1865, 0.7985, 0.3152], ["O", 0.9785, 0.5448, 0.1761], ["O", 0.5204, 0.1524, 0.8278], ["N", 0.4611, 0.9268, 0.4921], ["O", 0.868, 0.3476, 0.5613], ["N", 0.4739, 0.1008, 0.6127], ["N", 0.57, 0.9063, 0.7643], ["O", 0.8612, 0.1923, 0.0029], ["Ge", 0.3808, 0.0571, 0.4972], ["O", 0.3034, 0.7749, 0.3907], ["Al", 0.5586, 0.2444, 0.5792], ["Ge", 0.9002, 0.7521, 0.9619], ["Ge", 0.8332, 0.9618, 0.8226], ["Ge", 0.1284, 0.0459, 0.4657], ["O", 0.6224, 0.6194, 0.1582], ["N", 0.2763, 0.2707, 0.9985], ["O", 0.3284, 0.5347, 0.7063], ["Al", 0.9871, 0.42, 0.1056], ["Ge", 0.4384, 0.5975, 0.3832], ["O", 0.5745, 0.4696, 0.749], ["Al", 0.7666, 0.3483, 0.2164], ["O", 0.0622, 0.4176, 0.9809], ["N", 0.9322, 0.5919, 0.4393], ["Al", 0.1849, 0.5495, 0.683], ["O", 0.0625, 0.7921, 0.5562], ["O", 0.0101, 0.0091, 0.5433], ["O", 0.7167, 0.5406, 0.502], ["Al", 0.6396, 0.7286, 0.2572], ["Ge", 0.0629, 0.9509, 0.89], ["O", 0.6554, 0.3352, 0.4854], ["Al", 0.3208, 0.6254, 0.8397], ["O", 0.9072, 0.2445, 0.7645], ["N", 0.4641, 0.3125, 0.6899], ["Ge", 0.0152, 0.8956, 0.641], ["O", 0.2121, 0.8601, 0.1766], ["O", 0.2598, 0.3508, 0.481], ["Ge", 0.3306, 0.2204, 0.1345], ["O", 0.8178, 0.689, 0.0697], ["Ge", 0.8146, 0.3243, 0.6991], ["O", 0.9816, 0.0693, 0.1876], ["O", 0.6541, 0.8471, 0.1704], ["O", 0.4522, 0.6837, 0.8202], ["Ge", 0.5966, 0.032, 0.8582], ["N", 0.1181, 0.9197, 0.7489], ["N", 0.6808, 0.5255, 0.9496], ["Ge", 0.2393, 0.9999, 0.7072], ["Al", 0.553, 0.4893, 0.1746], ["O", 0.2407, 0.7353, 0.9545], ["O", 0.8102, 0.4164, 0.3292], ["O", 0.7709, 0.7641, 0.533], ["Ge", 0.7985, 0.6534, 0.4436], ["O", 0.0123, 0.2765, 0.175], ["N", 0.2784, 0.1215, 0.7876], ["N", 0.4165, 0.9467, 0.2515], ["O", 0.6612, 0.3095, 0.9085], ["Ge", 0.2744, 0.99, 0.242]]}, "run_times": ["r²SCAN and HSE06 on the channel's crystal in our DFT code (8 atoms): 26 s on 16 vCPUs (Intel Xeon).", "melt, quench and vibrations of the glass with PET-MAD, 6 runs (123 atoms): 1,290 to 2,899 s each on 4 vCPUs (AMD EPYC, Intel Xeon).", "r²SCAN relaxation of the glass in our DFT code, 6 runs (123 atoms): 88 to 394 s each on 16 vCPUs (AMD EPYC, Intel Xeon).", "levels of the glass in our DFT code, once with HSE06 and twice with dielectric-dependent PBE0, 6 runs (123 atoms): 463 to 954 s each on 16 vCPUs (AMD EPYC, Intel Xeon).", "melt and quench of the insulator on the channel with PET-MAD, 10 runs (243 atoms): 631 to 1,514 s each on 16 vCPUs (AMD EPYC, Intel Xeon).", "r²SCAN relaxation of the stack in our DFT code, 10 runs (243 atoms): 106 to 282 s each on 16 vCPUs (AMD EPYC)."]}